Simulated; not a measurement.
{"formula": "(P3N5H5Cl4)(P2O2NCl4)", "space_group": "P-1", "property": "Bader charges", "method": {"name": "r²SCAN+rVV10, with Bader's analysis of the density", "program": "our DFT code", "known_error": "In our tests on over 100 crystals, our DFT code's and VASP's mean charges of an element differed by 0.01 e in the median, and by about 0.3 e at most, in perchlorates, where our DFT code's match a calculation with all the electrons."}, "notes": ["Sites are numbered by element in the order of the structure's list, and are given only where an element's atoms differ by 0.05 e or more.", "A Bader charge is not an oxidation state: in a salt it's usually smaller, and in an alloy it also counts how the atoms share the space.", "Our own script averages the atoms' charges, and gives any maximum of the density on a bond between two like atoms of a non-metal or metalloid to those atoms.", "The remaining notes are on the crystal's structure and ground state.", "In a crystal of molecules, the gap in r²SCAN+rVV10 was typically 35 to 45% narrower than by G₀W₀ in our tests."], "structure": {"cell": {"a": 7.979, "b": 10.725, "c": 11.288, "alpha": 99.58, "beta": 100.41, "gamma": 100.71}, "sites": [["P", "2i", 0.0513, 0.238, 0.3406], ["P", "2i", 0.0608, 0.7856, 0.9177], ["P", "2i", 0.2323, 0.6426, 0.774], ["P", "2i", 0.3181, 0.6828, 0.3654], ["P", "2i", 0.3811, 0.1583, 0.6908], ["O", "2i", 0.189, 0.1416, 0.6612], ["O", "2i", 0.2761, 0.6195, 0.4671], ["N", "2i", 0.0313, 0.1141, 0.4031], ["N", "2i", 0.0575, 0.1937, 0.2003], ["N", "2i", 0.117, 0.6841, 0.6583], ["N", "2i", 0.1844, 0.6863, 0.8999], ["N", "2i", 0.2144, 0.3403, 0.4328], ["N", "2i", 0.4833, 0.2509, 0.6193], ["H", "2i", 0.0465, 0.9735, 0.6417], ["H", "2i", 0.0677, 0.1272, 0.4964], ["H", "2i", 0.1561, 0.663, 0.5757], ["H", "2i", 0.2334, 0.4377, 0.4379], ["H", "2i", 0.3133, 0.3087, 0.4805], ["Cl", "2i", 0.0875, 0.2719, 0.9683], ["Cl", "2i", 0.167, 0.8103, 0.3375], ["Cl", "2i", 0.2104, 0.9559, 0.0174], ["Cl", "2i", 0.2089, 0.4513, 0.7358], ["Cl", "2i", 0.2361, 0.547, 0.2062], ["Cl", "2i", 0.473, 0.219, 0.8743], ["Cl", "2i", 0.4415, 0.9817, 0.6597], ["Cl", "2i", 0.4857, 0.7083, 0.7792]], "relaxed_in": "r²SCAN+rVV10", "starting_structure": "a calculated one from the Materials Project"}, "values": {"mean_charges_e": {"P": 3.44, "O": -1.5, "N": -1.97, "H": 0.51, "Cl": -0.62}, "charges_of_unlike_sites_e": {"P1": 3.69, "P2": 3.37, "P3": 3.34, "P4": 3.4, "P5": 3.39, "N1": -1.7, "N2": -2.17, "N3": -1.98, "N4": -2.13, "N5": -1.69, "N6": -2.13, "H1": 0.5, "H2": 0.5, "H3": 0.54, "H4": 0.51, "H5": 0.48}, "mean_basin_volumes_Å3": {"P": 4.3, "O": 18.3, "N": 18.5, "H": 2.7, "Cl": 31.5}}, "ground_state": {"method": "r²SCAN+rVV10", "program": "our DFT code", "energy_above_hull_meV_per_atom": 48, "magnetic_order": "none"}, "notes_on_the_results": {"notes": ["The basins leave out 5% of the cell, where the density is under 0.001 electrons per bohr³."]}, "run_times": {"this_property": ["Our DFT code, r²SCAN+rVV10 single point with Bader charges (52 atoms, 45 k-points): 63 s on 16 vCPUs (Intel Xeon)."]}}